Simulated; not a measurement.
{"formula": "LiIn", "space_group": "Fd-3m", "property": "relaxed structure and ground state", "method": {"name": "PBE", "program": "dft", "in_general": "The crystal is relaxed with density functional theory in a plane-wave PAW code, using PBE, a GGA functional, with spin. DFT starts from a learned potential's guess (PET-MAD or PET-OMat) where that lies near the starting structure, and from the starting structure too where the guess goes far. A few collinear magnetic orders are tried wherever a moment survives, and the relaxation keeps the starting symmetry unless such an order lowers it. All this is at 0 K, for perfectly ordered crystals, without zero-point energy, spin–orbit coupling, a Hubbard U or long-range dispersion forces."}, "structure": {"origin_choice": 2, "cell": {"a": 6.9}, "sites": [["Li", "8a", 0.125, 0.125, 0.125], ["In", "8b", 0.375, 0.375, 0.375]], "relaxed_in": "PBE", "starting_structure": "a measured one from the Crystallography Open Database", "before_relaxation": {"space_group": "Fd-3m", "origin_choice": 2, "cell": {"a": 6.786}, "sites": [["Li", "8a", 0.125, 0.125, 0.125], ["In", "8b", 0.375, 0.375, 0.375]]}}, "values": {"volume_Å3_per_atom": 20.53, "density_g_per_cm3": 4.92, "formation_energy_eV_per_atom": -0.271, "band_gap_eV": 0.0, "magnetic_order": "none"}, "measured": ["Measured at an unlisted temperature: a = 6.786 Å (Zeitschrift für Physikalische Chemie, Abteilung B: Chemie der Elementarprozesse, Aufbau der Materie 20, 245, 1933; COD 1539527). Cells that old were often given in kX units, and so may be 0.2% too short. The relaxed volume is 5.1% larger."], "notes_on_the_results": {"notes": ["Relaxed LiIn: space group Fd-3m, 4 atoms in the primitive cell, 20.53 Å³ per atom, 4.92 g/cm³", "Neighbours: Li has 4 Li at 2.99 Å and 10 In (4 at 2.99 and 6 at 3.45 Å). In has 10 Li (4 at 2.99 and 6 at 3.45 Å) and 4 In at 2.99 Å.", "Formation energy: −0.271 eV per atom, from bcc Li (space group Im-3m) and tetragonal In (space group I4/mmm).", "Magnetism: no moments survive from a start with parallel spins.", "Band gap (PBE): none, so it is a metal. Its electrons could fill whole bands, but these overlap the next by at least 0.79 eV. The density of states at the Fermi level, averaged over about 0.1 eV, is 0.22 per eV per atom."]}, "run_times": {"this_calculation": ["PBE single point, 3 runs (4 atoms): from 1 s (7×7×7 k-mesh, light settings) to 2 s (7×7×7 k-mesh, spin-polarised, light settings) on 4 vCPUs (Intel Xeon), summing to 5 s.", "PBE relaxation, 2 runs (4 atoms, 4 steps): 4 s (8×8×8 k-mesh) and 12 s (14×14×14 k-mesh) on 4 vCPUs (Intel Xeon).", "PBE single point with band energies (4 atoms, 8×8×8 k-mesh, bands at 108 k-points): 3 s on 4 vCPUs (Intel Xeon).", "Together these used 96 vCPU-seconds."]}}